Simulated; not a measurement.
{"formula": "MnAg2Au8", "space_group": "C2/m", "property": "plasma frequency and Fermi velocity", "method": {"name": "r²SCAN", "program": "The DFT code and BoltzTraP2 26.3.1", "known_error": "In our tests on 28 metals, its plasma frequencies missed the measured ones by 13% in the median and were mostly too high, most of all in the magnets Fe and FeSn, at 1.7 and 2.6 times the measured."}, "notes": ["BoltzTraP2 interpolated the bands from 2570 irreducible k-points. The sums over the Fermi surface are at 300 K, without spin–orbit coupling. The plasma frequency is Drude's, unscreened. All electrons are taken to have one mean free path λ, which isn't calculated. Correlations that make electrons heavier are left out.", "These are the figures of the magnetic order that is given, and can change much with that order.", "The remaining notes are on the crystal's structure and ground state.", "r²SCAN can give a metal moments that are too large, or that the real one lacks, and can choose the wrong order."], "values": {"plasma_frequency_eV": 6.69, "rms_fermi_velocity_1e5_m_per_s": 10.4, "resistivity_times_mean_free_path_1e-16_ohm_m2": 12.1, "lowest_plasma_frequency_eV": 6.5, "highest_plasma_frequency_eV": 6.81, "resistivity_times_mean_free_path_along_best_axis_1e-16_ohm_m2": 11.7, "resistivity_times_mean_free_path_along_worst_axis_1e-16_ohm_m2": 12.9, "spin_polarisation_of_current_percent": 33}, "structure": {"cell": {"a": 14.818, "b": 4.093, "c": 6.507, "beta": 105.55}, "sites": [["Mn", "2a", 0, 0, 0], ["Ag", "4i", 0.275, 0, 0.3665], ["Au", "4i", 0.0905, 0, 0.4454], ["Au", "4i", 0.1802, 0, 0.9107], ["Au", "4i", 0.365, 0, 0.8219], ["Au", "4i", 0.4554, 0, 0.2691]], "relaxed_in": "r²SCAN", "starting_structure": "a calculated one from the Alexandria database"}, "ground_state": {"method": "r²SCAN", "program": "dft", "energy_above_hull_meV_per_atom": 5, "magnetic_order": "ferromagnetic"}, "notes_on_the_results": {"notes": ["The plasma frequency is 6.81 eV along b, 6.76 at 26° from c and 6.50 at 16° from [101], with a root mean square of 6.69.", "The resistivity times λ is 11.7 × 10⁻¹⁶ Ω m² at 26° from c, 11.9 along b and 12.9 at 16° from [101], with a harmonic mean of 12.1.", "The mean plasma frequency is 5.47 eV for the majority spin and 3.86 eV for the minority spin, which add in squares. In these sums the two spins have 0.13 and 0.14 states per eV and atom, with root-mean-square velocities of 12.2 and 8.37 × 10⁵ m/s. With one relaxation time, the current's spin polarisation is 33%, in favour of the majority spin."]}, "run_times": {"this_property": ["r²SCAN single point with band energies, 16 runs (11 atoms, 576 k-points, spin-polarised): from 38 s (bands at 321 k-points) to 83 s (bands at 320 k-points) on 16 vCPUs (AMD EPYC), summing to 16 min.", "BoltzTraP2, band interpolation and Boltzmann transport, 4 runs (11 atoms): from 20 s (11 bands, 896 irreducible k-points) to 50 s (11 bands, 2,570 irreducible k-points) on 4 vCPUs, summing to 2.5 min.", "Together these used 4.6 vCPU-hours."]}}